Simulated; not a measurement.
{"formula": "LiCN", "space_group": "Pnma", "property": "effective masses", "method": {"name": "r²SCAN without spin–orbit coupling or phonons, as the bare bands' conductivity masses, averaged over each edge's carriers at 300 K", "program": "The DFT code and BoltzTraP2 26.3.1", "known_error": "We have no test on bands as narrow as its holes', whose masses depend strongly on the functional, and whose real carriers often hop as small polarons, while in our tests the electrons' masses of 12 semiconductors were 8% off HSE06's."}, "notes": ["A carrier's mass is the harmonic mean over directions.", "The distance to the next band is the least at one k-point, among the states within 0.1 eV of the edge.", "The remaining notes are on the crystal's structure and ground state.", "The gap in r²SCAN is typically 20 to 30% too narrow, by our tests."], "structure": {"cell": {"a": 8.694, "b": 3.66, "c": 6.582}, "sites": [["Li", "4c", 0.1241, 0.25, 0.024], ["C", "4c", 0.3062, 0.25, 0.2387], ["N", "4c", 0.4052, 0.25, 0.3585]], "relaxed_in": "r²SCAN", "starting_structure": "a measured one from the Crystallography Open Database"}, "values": {"electron_mass_mₑ": 1.3, "electron_masses_by_direction_mₑ": {"along a": 1.1, "along c": 1.2, "along b": 1.8}, "electron_density_of_states_mass_mₑ": 1.3, "effective_density_of_conduction_states_at_300_K_per_cm3": 3.8e+19, "conduction_bottom_at": "Γ", "distance_to_the_next_conduction_band_eV": 0.8, "hole_mass_mₑ": 8.8, "hole_masses_by_direction_mₑ": {"along a": 4.5, "along c": 12, "along b": 29}, "hole_density_of_states_mass_mₑ": 19, "effective_density_of_valence_states_at_300_K_per_cm3": 2e+21, "valence_top_at": "Γ", "distance_to_the_next_valence_band_eV": 0.0}, "ground_state": {"method": "r²SCAN", "program": "dft", "energy_above_hull_meV_per_atom": 308, "magnetic_order": "none"}, "run_times": {"this_property": ["r²SCAN single point with band energies (12 atoms, 48 k-points, bands at 60 k-points): 8 s on 4 vCPUs (Intel Xeon).", "r²SCAN single point with band energies, 4 runs (12 atoms, 48 k-points): from 7 s (bands at 275 k-points) to 8 s (bands at 320 k-points) on 16 vCPUs (AMD EPYC), summing to 29 s.", "BoltzTraP2, band interpolation and Boltzmann transport (12 atoms, 8 bands, 554 irreducible k-points): 5 s on 4 vCPUs (AMD EPYC).", "Together these used 8.6 vCPU-minutes."]}}